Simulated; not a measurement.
{"formula": "CsCaBiF6", "space_group": "Imma", "property": "electric field gradients and quadrupole couplings", "method": {"name": "r²SCAN", "program": "dft", "known_error": "In our tests on 74 crystals, 83 quadrupole couplings of various elements lay typically 10% from the measured ones, and within 25% four times in five, though small ones can be far off."}, "notes": ["The gradients are for atoms at rest. Vzz is the tensor's principal value of largest size. A coupling is the size of eQVzz/h, for the isotope's tabulated quadrupole moment Q (Stone, IAEA, INDC(NDS)-0833, 2021, and for Bi arXiv:2503.19488). A site's number counts its element's sites in the structure's order. The gradients are calculated with harder PAW data than usual, which can change the gradients at elements other than Bi by about a tenth.", "Spin–orbit coupling is left out, which can move the gradients at and beside Bi. In our tests it moved some heavy elements' by next to nothing, and Bi's in Bi₂Se₃ by over half.", "The remaining notes are on the crystal's structure and ground state.", "Without spin–orbit coupling, the gap in r²SCAN of a compound of Pb, Bi or Po can be far wider than the real one, as it is in PbTe and Bi₂Te₃.", "With spin–orbit coupling a gap in r²SCAN is usually too narrow, so it needn't be nearer the real one than the gap without."], "caution": "Some of these results are doubtful; see the notes after them.", "structure": {"cell": {"a": 8.182, "b": 8.47, "c": 11.961}, "sites": [["Cs", "4e", 0, 0.25, 0.5513], ["Ca", "4c", 0.25, 0.25, 0.25], ["Bi", "4a", 0, 0, 0], ["F", "4e", 0, 0.25, 0.3118], ["F", "4e", 0, 0.25, 0.9262], ["F", "16j", 0.2073, 0.0669, 0.1143]], "relaxed_in": "r²SCAN", "starting_structure": "a calculated one from the Alexandria database"}, "values": {"sites": {"Cs": {"Vzz_1e21_V_per_m2": -6.22, "asymmetry": 0.74, "isotope": "133Cs", "quadrupole_coupling_size_MHz": 0.516, "highest_NQR_line_MHz": 0.104}, "Ca": {"Vzz_1e21_V_per_m2": -3.58, "asymmetry": 0.16, "isotope": "43Ca", "quadrupole_coupling_size_MHz": 3.53, "highest_NQR_line_MHz": 0.754}, "Bi": {"Vzz_1e21_V_per_m2": 14.2, "asymmetry": 0.8, "Vzz_axis": "towards a neighbouring F", "isotope": "209Bi", "quadrupole_coupling_size_MHz": 145, "highest_NQR_line_MHz": 22.8}, "F1": {"Vzz_1e21_V_per_m2": 0.56, "asymmetry": 0.8}, "F2": {"Vzz_1e21_V_per_m2": 6.63, "asymmetry": 0.36}, "F3": {"Vzz_1e21_V_per_m2": 4.33, "asymmetry": 0.24}}}, "ground_state": {"method": "r²SCAN", "program": "dft", "energy_above_hull_meV_per_atom": 95, "magnetic_order": "none"}, "notes_on_the_results": {"notes": ["By Löwdin's projections, Bi's p orbital along the axis of Vzz holds 0.40 electrons, and the two across it 0.42 each on average. These counts move charge from anions to cations, so they compare only between sites with like neighbours, and to about 0.03 electron. In our tests an imbalance of under 0.2 electron followed the gradient poorly.", "Where the asymmetry is near 1, Vzz's sign and axis say little."]}, "run_times": {"this_property": ["r²SCAN single point with electric field gradients (18 atoms, 5×5×5 k-mesh, 800 eV cutoff): 1.7 min on 4 vCPUs (Intel Xeon).", "r²SCAN single point (18 atoms, 5×5×5 k-mesh): 42 s on 4 vCPUs (Intel Xeon).", "Together these used 9.5 vCPU-minutes."]}}